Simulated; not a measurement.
{"defect": "interstitial O", "place": "0.3 Å into the Si₀.₇₅Ge₀.₂₅ from interface 2, strained Si₀.₇₅Ge₀.₂₅(110) under SiO₂", "stack": "SiO₂ on strained Si₀.₇₅Ge₀.₂₅(110)", "series": ["interstitial O in a stack of SiO₂ on strained Si₀.₇₅Ge₀.₂₅(110), by its depth at interface 2, strained Si₀.₇₅Ge₀.₂₅(110) under SiO₂"], "model": "The clean cell has 231 atoms and is 10.9 × 11.5 Å in the plane. It repeats 19 Å of Si₀.₇₅Ge₀.₂₅ and 12 Å of amorphous SiO₂, with no vacuum. In the plane the Si₀.₇₅Ge₀.₂₅ has r²SCAN's lattice constant of Si (a = 5.444 Å). The alloy has its share of Ge in each plane, at random, but its atoms that bond to the film's anions are all Si, and so are those that bear H. Its band edges are those of a 16-atom cell, which in r²SCAN lay within 0.06 eV (about 10% of the gap) of the mean of six random 64-atom ones. The film is one small, fully bonded network of about 2.3 g/cm³, which stands in for the glass. The channel's atoms with one, two and three bonds to O number 10, 1 and 0 at interface 1, and 10, 0 and 0 at interface 2. The cell has the bonds of a model of SiO₂ on Si(110). That is one of 48 networks that were annealed by switching bonds under a model of springs, with six H atoms on chosen sorts of site. The learned potential PET-MAD relaxed the lowest, and r²SCAN chose among eight for a low energy, a clean gap, a small field in the channel and a usual density. The cell was aged until 47 anneals and pushes with PET-MAD proposed nothing that r²SCAN put 0.01 eV lower. r²SCAN then relaxed its atoms and its period. A real interface has many local structures, and this is only one.", "method": "Plane-wave PAW DFT in our DFT code, with waves that fade out about a cutoff of 510 eV and end at 561, the one k-point (¼, ¼, ¼) and 0.01 eV of Gaussian smearing. The meta-GGA r²SCAN and the screened hybrid HSE06 each relaxed all the atoms, at a fixed lattice. The learned potential PET-MAD, which knows no charge, relaxed 76 starts near this site and proposed 31 forms. Rough neutral single points, and then the relaxed states' orbitals, suggested which charges could be stable with the Fermi level between about -1.6 and 2.5 eV on HSE06's scale below. No charge past ±4 was tried, nor past ±2 in a cell that differs from the clean one only by an O atom or an added H. r²SCAN relaxed the likeliest forms, and some that were built by rule, with the charge +2, +1, 0, −1 or −2. In each charge that it held, it also relaxed any new form among the lowest two that another learned potential found from those forms and 32 or more distortions. That search had two rounds, whose starts and forms are counted together, repeats included. The second had more and other distortions, and handed up to twice as many forms to r²SCAN. HSE06 relaxed the lowest of them and further starts, with the charge +1, 0, −1 or −2. Each charge's lowest state was then solved again, in every functional, with a free spin and a search for lower electronic states. A charge counts only if it stays at the defect. Its periodic images are removed by this study's own solution of Komsa and Pasquarello's model, with a Gaussian charge and a fitted dipole between layers of calculated permittivity, lined up at the far atoms. As a check, HSE06 relaxed each state again in a cell of twice the area, without that search. A layer's band edges are calculated apart, in the same functional on a k-mesh, and lined up by the potential at its inner atoms. They are the bulk material's, and lack a thin layer's confinement, though a monolayer's are those of the lone sheet. A crystal's have r²SCAN's shift from spin–orbit coupling, which nothing else has, and a glass's lie in the tails of its bands. No energy has vibrations or temperature.", "known_errors": "Against 10 measured levels of dangling bonds at Si and SiC under SiO₂, HSE06 was 0.58 eV off on average (28% of the gap). That failed our check, as it did no better between like cases than predicting no change. On Si its +1/0 levels were on average 0.31 eV too low (28%), and its 0/−1 levels 0.13 eV too high (12%). On SiC those of a C adatom over a second-layer C, which may not be the measured centre, were 2.01 eV too high (62%). Against 46 measured levels of main-group defects in bulk crystals, placed in the middle of such stacks' channels, HSE06 gave a value for 43, and was 0.13 eV off on average (7% of the gap). That missed our marks, but beat predicting no change between like cases. Against 24 measured levels of transition metals placed likewise, HSE06 was 0.18 eV off on average (13% of the gap). That passed our check. Against 9 measured levels in insulators, which are less surely assigned, HSE06 gave a value for 7, and was 0.54 eV off on average (8% of the insulator's calculated gap), mostly too low. That missed our marks, but beat predicting no change between like cases. Against 36 measured valence offsets at insulators, HSE06 was 0.73 eV off on average (36% of their size), mostly too low. That missed our marks, but beat predicting no change between like cases. HSE06's isotropic hyperfine couplings were a median of 22% from 9 measured ones. That missed our marks, but beat predicting no change between like cases. A 4×4 k-mesh moved r²SCAN's formation energies of seven defects by up to 0.03 eV (about 1%) in a stack on Si that is 12 Å wide, and a Si vacancy's by 0.18 eV (about 5%) in one of 11 Å. The search for forms had one round unless the method says two, and it can miss a lower one, above all in a glass. After one round, a harder search put some charge over 0.1 eV lower in r²SCAN in 18 of 70 random defects, by 0.55 eV on average (19% of those formation energies) and up to 1.3. After two, a third round did so in 8 of 50 others, by 0.47 eV on average (23% of those formation energies) and up to 1.0. A state with fewer than two unpaired electrons had our DFT code's light search for lower electronic states, and its standard one lowered none of 180 such states. In 139 defects, VASP's r²SCAN levels on the same structures differed by 0.02 eV on average (0.8% of the first layer's HSE06 gap).", "notes": ["In HSE06's charge −1 the defect's rebonding has left Si2 short of a bond, about 4 Å away and 0.9 Å into the Si₀.₇₅Ge₀.₂₅ from interface 2, strained Si₀.₇₅Ge₀.₂₅(110) under SiO₂. In HSE06's charge −1 the defect's rebonding has left Si6 short of a bond, about 5 Å away and 0.9 Å into the Si₀.₇₅Ge₀.₂₅ from interface 2, strained Si₀.₇₅Ge₀.₂₅(110) under SiO₂. In charge −1 an unpaired electron is centred there. A carrier on such an atom counts as staying at the defect, but the place given and the model of the images don't follow it there. ", "At a level outside the gap of Si₀.₇₅Ge₀.₂₅, one of the two charges would in time give its carrier to those bands. It stays at the defect here, since this thin cell's gap is wider or its own atoms hold it."], "conventions": "Edges, levels and orbitals count from each functional's own valence edge of Si₀.₇₅Ge₀.₂₅, where that layer comes nearest to the defect. A formation energy has the Fermi level there, and exchanges atoms with O₂ molecules. Atoms keep their numbers in the clean stack. The near atoms' places count from the defect's centre, with z across the layers. Each is at its periodic image nearest that, so a bond may cross the cell's edge. An IAO charge is an atom's charge in our DFT code's intrinsic atomic orbitals. A distortion includes any shift of whole layers against each other, which so small a cell can exaggerate.", "band_edges_eV": {"HSE06": {"Si₀.₇₅Ge₀.₂₅": {"valence": 0.0, "conduction": 0.9}, "amorphous SiO₂": {"valence": -3.87, "conduction": 3.6}}, "HISS": {"Si₀.₇₅Ge₀.₂₅": {"valence": 0.0, "conduction": 1.16}, "amorphous SiO₂": {"valence": -4.39, "conduction": 4.16}}, "TASK": {"Si₀.₇₅Ge₀.₂₅": {"valence": 0.0, "conduction": 0.82}, "amorphous SiO₂": {"valence": -3.63, "conduction": 4.86}}, "r²SCAN": {"Si₀.₇₅Ge₀.₂₅": {"valence": 0.0, "conduction": 0.55}, "amorphous SiO₂": {"valence": -3.26, "conduction": 3.1}}, "G₀W₀ from HSE06, in the bulk crystal, on HSE06's scale, with no like correction to the defect's levels": {"known_error": "G₀W₀'s edges aren't shown to be better than the hybrids'. It has no vertex terms or vibrations, its gap of Si is 1.41 eV, or 26% over the 1.12 measured at room temperature, and a start from r²SCAN made seven crystals' gaps 6 to 15% narrower.", "Si₀.₇₅Ge₀.₂₅": {"valence": -0.55, "conduction": 0.61}}}, "lowest held charges as the Fermi level rises through the gap of Si₀.₇₅Ge₀.₂₅": {"HSE06": ["0"], "HISS": ["0"], "TASK": ["0"], "r²SCAN": ["0"]}, "charge_transition_levels": [{"charges": "0/−1", "eV": {"HSE06": 3.46, "HISS": 3.95, "TASK": 3.6, "r²SCAN": 3.12}, "against Si₀.₇₅Ge₀.₂₅": {"over the conduction edge": ["HSE06", "HISS", "TASK", "r²SCAN"]}, "in_HSE06": {"both_charges_can_be_the_lowest": false, "mass_weighted_distortion_angstrom_root_u": 10.4, "note": "The two charges differ in their bonds, so the distortion and any relaxation energy include that rebonding, which may have a barrier.", "from the edges of Si₀.₇₅Ge₀.₂₅, eV": {"over_valence": 3.46, "under_conduction": -2.57}, "from the edges of amorphous SiO₂, eV": {"over_valence": 7.33, "under_conduction": 0.14}, "at the fixed atoms of charge −1": {"vertical_level_eV": 0.28, "relaxation_energy_eV": 3.18}, "eV in a cell of twice the area": 3.53}}, {"charges": "0/−2", "eV": {"HSE06": 2.32, "HISS": 2.71, "TASK": 2.33, "r²SCAN": 2.01}, "against Si₀.₇₅Ge₀.₂₅": {"over the conduction edge": ["HSE06", "HISS", "TASK", "r²SCAN"]}, "in_HSE06": {"both_charges_can_be_the_lowest": true, "mass_weighted_distortion_angstrom_root_u": 10.2, "note": "The two charges differ in their bonds, so the distortion and any relaxation energy include that rebonding, which may have a barrier.", "from the edges of Si₀.₇₅Ge₀.₂₅, eV": {"over_valence": 2.32, "under_conduction": -1.42}, "from the edges of amorphous SiO₂, eV": {"over_valence": 6.18, "under_conduction": 1.29}, "eV in a cell of twice the area": 2.28}}, {"charges": "−1/−2", "eV": {"HSE06": 1.17, "HISS": 1.47, "TASK": 1.07, "r²SCAN": 0.91}, "against Si₀.₇₅Ge₀.₂₅": {"over the conduction edge": ["HSE06", "HISS", "TASK", "r²SCAN"]}, "in_HSE06": {"both_charges_can_be_the_lowest": false, "mass_weighted_distortion_angstrom_root_u": 2.0, "note": "The two charges differ in their bonds, so the distortion and any relaxation energy include that rebonding, which may have a barrier.", "from the edges of Si₀.₇₅Ge₀.₂₅, eV": {"over_valence": 1.17, "under_conduction": -0.27}, "from the edges of amorphous SiO₂, eV": {"over_valence": 5.04, "under_conduction": 2.43}, "at the fixed atoms of charge −2": {"vertical_level_eV": 0.91, "relaxation_energy_eV": 0.26}, "eV in a cell of twice the area": 1.02}}], "U = E(q+1) + E(q−1) − 2E(q), in eV, by q": {"−1": {"HSE06": -2.29, "HISS": -2.48, "TASK": -2.54, "r²SCAN": -2.21}}, "charge_states": [{"charge": "0", "formation_energy_eV": {"HSE06": -3.42, "HISS": -3.72, "r²SCAN": -3.63}, "in_HSE06": {"net_spin_moment_mu_B": 0, "atoms": [{"atom": "O232", "bonds_angstrom": {"Si11": 1.613, "Si12": 1.616}, "bond_angles_degrees": [140.4], "iao_charge": -0.9}, {"atom": "Si11", "bonds_angstrom": {"O232": 1.613, "O188": 1.631, "Si6": 2.305, "Si22": 2.33}, "bond_angles_degrees": [102.9, 106.7, 108.5, 111.4, 111.6, 114.9], "iao_charge": 1.03, "iao_charge_in_the_clean_stack": 0.53}, {"atom": "Si12", "bonds_angstrom": {"O232": 1.616, "O200": 1.63, "Si10": 2.3, "Ge20": 2.33}, "bond_angles_degrees": [94.6, 100.8, 104.3, 117.4, 117.7, 122.5], "iao_charge": 1.02, "iao_charge_in_the_clean_stack": 0.51}], "new_bonds_angstrom": {"Si11–O232": 1.61, "Si12–O232": 1.62}, "broken_bonds_angstrom": {"Si11–Si12": 3.04}, "largest_move_of_a_host_atom_angstrom": {"within 5 Å": 0.54, "beyond": 0.31}, "included_correction_for_periodic_images_eV": 0.0, "near_atoms_angstrom": {"O232": [0.0, 0.0, 0.0], "Si11": [0.68, 1.4, 0.42], "Si12": [-1.09, -1.07, 0.54], "O188": [1.56, 1.79, -0.89], "O200": [-2.31, -0.97, -0.53], "Si10": [0.33, -2.87, 0.36], "O198": [0.79, -2.73, -1.24], "Si6": [-0.97, 2.99, 0.6], "Si143": [1.53, 1.42, -2.47], "Si22": [2.02, 1.16, 2.32], "O172": [0.08, 1.51, -3.11], "O199": [2.16, -0.06, -2.7], "Ge20": [-2.23, -0.79, 2.55], "O219": [-1.98, 2.81, -0.71], "Si144": [-2.88, -1.88, -1.73], "O217": [-1.61, -2.57, -2.46], "Si21": [1.88, -2.79, 2.17]}}, "change of HSE06's formation energy in a cell of twice the area, eV": -0.03, "higher_forms_without_the_electronic_search": {"r²SCAN": [{"eV_higher": 0.25, "net_spin_moment_mu_B": 0, "new_bonds_angstrom": {"Si10–O232": 1.61, "Si12–O232": 1.61}, "broken_bonds_angstrom": {"Si10–Si12": 3.11}}, {"eV_higher": 0.28, "net_spin_moment_mu_B": 0, "new_bonds_angstrom": {"Si6–O232": 1.62, "Si11–O232": 1.61}, "broken_bonds_angstrom": {"Si6–Si11": 3.05}}, {"eV_higher": 0.37, "net_spin_moment_mu_B": 0, "new_bonds_angstrom": {"Si10–Ge20": 2.53, "Si11–O232": 1.62, "Si12–O198": 1.62, "Si12–O232": 1.59}, "broken_bonds_angstrom": {"Si10–O198": 3.21, "Si11–Si12": 3.12, "Si12–Ge20": 3.38}}, {"eV_higher": 0.6, "net_spin_moment_mu_B": 0, "new_bonds_angstrom": {"Si11–O232": 1.61, "Si22–O232": 1.62}, "broken_bonds_angstrom": {"Si11–Si22": 3.13}}, {"eV_higher": 1.25, "net_spin_moment_mu_B": 0, "new_bonds_angstrom": {"Si11–Si143": 2.33, "Si11–O232": 1.62, "Si12–O232": 1.62, "Si22–O188": 1.64}, "broken_bonds_angstrom": {"Si11–Si12": 3.03, "Si11–Si22": 3.14, "Si143–O188": 3.3}}, {"eV_higher": 1.46, "net_spin_moment_mu_B": 0, "new_bonds_angstrom": {"Si10–O232": 1.61, "Si11–Si143": 2.34, "Si12–O232": 1.61, "Si22–O188": 1.64}, "broken_bonds_angstrom": {"Si10–Si12": 3.14, "Si11–Si22": 3.13, "Si143–O188": 3.17}}, {"eV_higher": 2.76, "net_spin_moment_mu_B": 0, "new_bonds_angstrom": {"Si10–O232": 1.67, "Si11–O232": 1.67}, "broken_bonds_angstrom": {"Si2–Si10": 3.03, "Si6–Si11": 2.84}}]}}, {"charge": "−1", "formation_energy_eV": {"HSE06": 0.04, "HISS": 0.23, "r²SCAN": -0.51}, "in_HSE06": {"net_spin_moment_mu_B": 1, "atoms": [{"atom": "O232", "bonds_angstrom": {"Si11": 1.668, "Si10": 1.722}, "bond_angles_degrees": [116.9], "iao_charge": -0.94}, {"atom": "Si6", "bonds_angstrom": {"O219": 1.673, "Si15": 2.328, "Si5": 2.383}, "bond_angles_degrees": [106.1, 108.7, 109.8], "iao_charge": 0.46, "iao_charge_in_the_clean_stack": 0.48}, {"atom": "Si2", "bonds_angstrom": {"H125": 1.496, "Si5": 2.36, "Ge24": 2.364}, "bond_angles_degrees": [99.5, 101.2, 105.2], "iao_charge": -0.12, "iao_charge_in_the_clean_stack": 0.0}, {"atom": "Si10", "bonds_angstrom": {"O198": 1.669, "O232": 1.722, "Si12": 2.356, "Si21": 2.396}, "bond_angles_degrees": [83.0, 89.8, 95.4, 113.8, 114.8, 131.4], "iao_charge": 0.86, "iao_charge_in_the_clean_stack": 0.52}, {"atom": "Si11", "bonds_angstrom": {"O188": 1.651, "O232": 1.668, "Si22": 2.342, "Si12": 2.364}, "bond_angles_degrees": [83.9, 96.9, 102.1, 113.6, 117.9, 127.0], "iao_charge": 0.9, "iao_charge_in_the_clean_stack": 0.53}], "new_bonds_angstrom": {"Si10–O232": 1.72, "Si11–O232": 1.67}, "broken_bonds_angstrom": {"Si2–Si10": 2.65, "Si6–Si11": 2.86}, "largest_move_of_a_host_atom_angstrom": {"within 5 Å": 0.62, "beyond": 0.2}, "hirshfeld_spins": {"Si6": 0.32, "Si2": 0.1, "Si11": 0.1, "Si12": 0.08}, "hyperfine_couplings_MHz": [{"atom": "Si6", "isotope": "Si-29", "isotropic": -287.6, "principal_values": [-377.9, -243.4, -241.5]}, {"atom": "Si2", "isotope": "Si-29", "isotropic": -40.5, "principal_values": [-68.9, -27.1, -25.4]}, {"atom": "Si12", "isotope": "Si-29", "isotropic": -34.0, "principal_values": [-53.8, -26.1, -22.1]}, {"atom": "Si10", "isotope": "Si-29", "isotropic": -28.0, "principal_values": [-35.5, -25.7, -22.8]}], "localised_orbitals": [{"eV": 0.43, "spin": "up", "filling": 1.0, "share_on_the_near_atoms": 0.34, "largest_shares": {"Si6": 0.19, "Si2": 0.16, "Si12": 0.08, "Si10": 0.08}}], "included_correction_for_periodic_images_eV": 0.04, "near_atoms_angstrom": {"Si11": [0.82, 0.65, 0.39], "Si12": [-1.11, -0.71, 0.57], "O232": [1.59, -0.79, 0.05], "O188": [1.26, 1.59, -0.9], "Si10": [0.67, -2.23, 0.24], "O200": [-2.2, -0.63, -0.66], "Si6": [-0.88, 2.94, 0.6], "O198": [0.83, -2.74, -1.34], "Si143": [1.49, 1.33, -2.47], "Si22": [2.0, 1.15, 2.35], "O219": [-1.93, 2.81, -0.7], "O172": [0.08, 1.38, -3.21], "O199": [2.23, -0.09, -2.73], "Ge20": [-2.28, -0.79, 2.58], "Si144": [-2.81, -1.7, -1.7], "O217": [-1.59, -2.45, -2.46], "Si21": [1.91, -2.75, 2.22], "Si15": [-2.21, 3.01, 2.51], "Si2": [-0.71, -4.47, 0.59], "H125": [-1.75, -4.55, -0.49], "Si5": [0.33, 4.98, 0.39], "Ge24": [-2.11, -4.65, 2.49]}}, "change of HSE06's formation energy in a cell of twice the area, eV": 0.04}, {"charge": "−2", "formation_energy_eV": {"HSE06": 1.21, "HISS": 1.7, "r²SCAN": 0.4}, "in_HSE06": {"net_spin_moment_mu_B": 0, "atoms": [{"atom": "O232", "bonds_angstrom": {"Si10": 1.712, "Si11": 1.736}, "bond_angles_degrees": [118.2], "iao_charge": -0.97}], "new_bonds_angstrom": {"Si10–O232": 1.71, "Si11–O232": 1.74}, "largest_move_of_a_host_atom_angstrom": {"within 5 Å": 0.61, "beyond": 0.5}, "localised_orbitals": [{"eV": 1.06, "spin": "both", "filling": 1.0, "share_on_the_near_atoms": 0.4, "largest_shares": {"Si6": 0.17, "Si2": 0.14, "Si12": 0.1, "Si11": 0.09}}], "included_correction_for_periodic_images_eV": 0.18, "near_atoms_angstrom": {"Si11": [0.69, 0.78, 0.39], "Si12": [-1.11, -0.71, 0.56], "O232": [1.53, -0.7, 0.07], "O188": [1.34, 1.6, -0.92], "Si10": [0.66, -2.17, 0.24], "O200": [-2.25, -0.67, -0.63], "Si6": [-0.77, 2.85, 0.57], "O198": [0.85, -2.68, -1.35], "Si143": [1.52, 1.32, -2.48], "Si22": [1.96, 1.14, 2.34], "O219": [-1.89, 2.8, -0.72], "O172": [0.11, 1.38, -3.22], "Ge20": [-2.28, -0.8, 2.57], "O199": [2.25, -0.1, -2.78], "Si144": [-2.83, -1.72, -1.69], "O217": [-1.6, -2.46, -2.45], "Si21": [1.91, -2.73, 2.2]}}, "change of HSE06's formation energy in a cell of twice the area, eV": -0.11}], "to_add_to_HSE06's_formation_energies_eV": {"with O from amorphous SiO₂ that is in equilibrium with the element Si": 4.29}, "charges_tried_and_not_held": {"HSE06": {"+1": "a hole lay in the stack's own filled states, wholly or in part"}, "r²SCAN": {"+2": "a hole lay in the stack's own filled states, wholly or in part", "+1": "a hole lay in the stack's own filled states, wholly or in part"}}, "agreement_of_the_functionals": {"formation_energies_of_one_sign": "2 of 3"}, "run_times": ["r²SCAN relaxation in our DFT code (231 atoms): 51 s on 16 vCPUs (AMD EPYC).", "search of the defect's forms with the learned potential PET-MAD, 2 runs (232 atoms): 338 to 433 s each on 16 vCPUs (AMD EPYC, Intel Xeon).", "r²SCAN single point with a search for lower states in our DFT code (231 atoms): 155 s on 16 vCPUs (AMD EPYC).", "r²SCAN rough single points on the proposed forms in our DFT code, 8 runs (232 atoms): 98 to 212 s each on 16 vCPUs (AMD EPYC 9755, Intel Xeon 6975P-C, Intel Xeon Platinum 8259CL).", "r²SCAN relaxation in our DFT code, 26 runs (231 to 232 atoms): 11 to 31 s each on one H100.", "relaxations with a learned potential, and not DFT, 6 runs (232 atoms): 5 to 11 s each on one shared H100.", "r²SCAN single point with a search for lower states in our DFT code, 3 runs (232 atoms): 12 to 21 s each on one H100.", "HSE06 relaxation in our DFT code (231 atoms): 279 s on 16 vCPUs (AMD EPYC).", "HSE06 single point with a search for lower states in our DFT code (231 atoms): 31 s on one H200.", "HSE06 relaxation in our DFT code, 7 runs (232 to 463 atoms): 22 to 79 s each on one H100.", "HSE06 single point with a search for lower states in our DFT code, 5 runs (232 atoms): 35 to 162 s each on one H100.", "HISS single point with a search for lower states in our DFT code, 3 runs (232 atoms): 50 to 109 s each on one H100.", "HISS single point with a search for lower states in our DFT code (231 atoms): 48 s on one H200.", "TASK single point with a search for lower states in our DFT code, 3 runs (232 atoms): 13 to 15 s each on one H100.", "TASK single point with a search for lower states in our DFT code (231 atoms): 124 s on 16 vCPUs (AMD EPYC).", "HSE06 relaxation in our DFT code (462 atoms): 39 s on one H200."]}